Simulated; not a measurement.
{"formula": "C14H15N3", "space_group": "P-1", "property": "effective masses", "method": {"name": "r²SCAN+rVV10 without spin–orbit coupling or phonons, as the bare bands' conductivity masses, averaged over each edge's carriers at 300 K", "program": "The DFT code and BoltzTraP2 26.3.1"}, "notes": ["A carrier's mass is the harmonic mean over directions.", "The distance to the next band is the least at one k-point, among the states within 0.1 eV of the edge.", "A density-of-states mass gives the effective density of states at 300 K, and can lie under the conductivity mass where a band isn't parabolic.", "Values are capped at 50 mₑ. A heavier mass is only rough, and the interpolation's noise can make it far too light.", "Coordinates of k are in the reciprocal axes of the conventional cell."], "caution": "The crystal's structure or ground state is in some doubt; see the notes after the results.", "structure": {"cell": {"a": 8.031, "b": 9.063, "c": 9.695, "alpha": 63.62, "beta": 65.31, "gamma": 76.9}, "sites": [["C", "2i", 0.001, 0.0972, 0.1749], ["C", "2i", 0.0454, 0.4293, 0.7227], ["C", "2i", 0.0813, 0.6115, 0.6174], ["C", "2i", 0.1569, -0.0002, 0.2061], ["C", "2i", 0.1999, 0.0098, 0.3295], ["C", "2i", 0.2561, 0.9097, 0.1128], ["C", "2i", 0.2612, 0.3978, 0.906], ["C", "2i", 0.2723, 0.2382, 0.6035], ["C", "2i", 0.3149, 0.3111, 0.8018], ["C", "2i", 0.3596, 0.3769, 1.0019], ["C", "2i", 0.4209, 0.8066, 0.1125], ["C", "2i", 0.4127, 0.3318, 0.4351], ["C", "2i", 0.4828, 0.7257, 0.0039], ["C", "2i", 0.479, 0.2127, 0.7911], ["H", "2i", 0.0484, 0.3158, 0.3761], ["H", "2i", -0.0353, 0.3876, 0.6808], ["H", "2i", -0.0375, 0.41, 0.8516], ["H", "2i", 0.1563, 0.6594, 0.6589], ["H", "2i", 0.162, 0.632, 0.4881], ["H", "2i", 0.1417, 0.4819, 0.912], ["H", "2i", 0.1513, 0.221, 0.5893], ["H", "2i", 0.2008, 0.9167, 0.025], ["H", "2i", 0.3132, 0.4433, 0.0819], ["H", "2i", 0.3273, 0.1139, 0.6604], ["H", "2i", 0.3526, 0.4476, 0.3666], ["H", "2i", 0.406, 0.7428, 0.9284], ["H", "2i", 0.4722, 0.8503, 0.2913], ["H", "2i", 0.4719, 0.6384, 0.5518], ["H", "2i", 0.466, 0.2567, 0.362], ["N", "2i", 0.1239, 0.8229, 0.8549], ["N", "2i", 0.2321, 0.0191, 0.4311], ["N", "2i", 0.2097, 0.3202, 0.7178]], "relaxed_in": "r²SCAN+rVV10", "starting_structure": "a measured one from the Crystallography Open Database"}, "values": {"electron_mass_mₑ": 8.2, "electron_masses_by_direction_mₑ": {"at 23° from [1−1−1]": 4.3, "at 21° from [11−1]": 11, "at 7° from [101]": 21}, "electron_density_of_states_mass_mₑ": 5.9, "effective_density_of_conduction_states_at_300_K_per_cm3": 3.6e+20, "conduction_bottom_at": "zone-boundary point k = (0, 0.5, 0)", "distance_to_the_next_conduction_band_eV": 0.19, "hole_mass_mₑ": 4.3, "hole_masses_by_direction_mₑ": {"at 12° from [01−1]": 2.3, "at 24° from a": 3.9, "at 7° from [1−1−1]": "over 50"}, "hole_density_of_states_mass_mₑ": 5.6, "effective_density_of_valence_states_at_300_K_per_cm3": 3.3e+20, "valence_top_at": "zone-boundary point k = (0.5, 0.5, 0.5)", "distance_to_the_next_valence_band_eV": 0.1}, "ground_state": {"method": "r²SCAN+rVV10", "program": "dft", "energy_above_hull_meV_per_atom": 217, "magnetic_order": "none"}, "notes_on_the_results": {"notes": ["Holes, whose edge lies at the zone-boundary point k = (0.5, 0.5, 0.5): 2.29 mₑ at 12° from [01−1], 3.90 at 24° from a and 190 at 7° from [1−1−1], with a harmonic mean of 4.30. Their density-of-states mass, with all bands and valleys, is 5.62 mₑ. At the edge's own wavevector, the next band lies 0.28 eV lower. Among the states within 0.1 eV of the edge, that vertical distance falls to about 0.10 eV.", "The remaining notes are on the crystal's structure and ground state.", "Its volume ends 10% smaller and its cell's a ends 8% shorter than in the measured structure from which it began. The calculation leaves out thermal and zero-point expansion.", "In our tests on crystals of molecules, so narrow a gap in r²SCAN+rVV10 was typically 25 to 40% narrower than HSE06's, which may itself be too narrow."], "on_the_method": {"known_error": "We have no test on crystals of molecules or on bands as narrow as its electrons' and holes', whose masses depend strongly on the functional, and whose real carriers often hop as small polarons."}}, "run_times": {"this_property": ["r²SCAN+rVV10 single point with band energies, 5 runs (64 atoms, 18 k-points): from 20 s (bands at 51 k-points) to 94 s (bands at 320 k-points) on 16 vCPUs (Intel Xeon), summing to 4.8 min.", "BoltzTraP2, band interpolation and Boltzmann transport (64 atoms, 4 bands, 438 irreducible k-points): 6 s on 4 vCPUs (AMD EPYC).", "Together these used 77 vCPU-minutes."]}}